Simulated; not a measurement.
{"formula": "HfTiMoRh", "space_group": "P4mm", "property": "Bader charges", "method": {"name": "r²SCAN, with Bader's analysis of the density", "program": "our DFT code", "known_error": "In our tests on over 100 crystals, our DFT code's and VASP's mean charges of an element differed by 0.01 e in the median, and by about 0.3 e at most, in perchlorates, where our DFT code's match a calculation with all the electrons."}, "notes": ["A Bader charge is not an oxidation state: in a salt it's usually smaller, and in an alloy it also counts how the atoms share the space.", "Our own script averages the atoms' charges, and gives any maximum of the density on a bond between two like atoms of a non-metal or metalloid to those atoms.", "Electrons between the atoms, as in an electride, count as an atom's unless the density has a maximum there.", "The values leave out spin–orbit coupling."], "values": {"mean_charges_e": {"Hf": 1.31, "Ti": 1.26, "Mo": -1.08, "Rh": -1.49}, "mean_basin_volumes_Å3": {"Hf": 13.7, "Ti": 10.3, "Mo": 20.5, "Rh": 21.1}}, "structure": {"cell": {"a": 3.195, "c": 6.432}, "sites": [["Hf", "1a", 0, 0, 0], ["Ti", "1a", 0, 0, 0.4962], ["Mo", "1b", 0.5, 0.5, 0.2651], ["Rh", "1b", 0.5, 0.5, 0.7446]], "relaxed_in": "r²SCAN", "starting_structure": "a calculated one from the Alexandria database"}, "ground_state": {"method": "r²SCAN", "program": "our DFT code", "energy_above_hull_meV_per_atom": 46, "magnetic_order": "none"}, "run_times": {"this_property": ["Our DFT code, r²SCAN single point with Bader charges (4 atoms, 3,150 k-points): 39 s on 4 vCPUs (AMD EPYC)."]}}